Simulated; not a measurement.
{"film": "amorphous In–Ga–Zn oxide (In:Ga:Zn = 4:2:3)", "defect": "an oxygen vacancy", "series": "Oxygen vacancies in amorphous In–Ga–Zn oxide (In:Ga:Zn = 4:2:3), from site to site", "method": "Plane-wave PAW DFT in our DFT code, at the one k-point (¼, ¼, ¼) and at the film's own fixed lattice. r²SCAN found the structures, with the middle of a smooth cutoff at 330 eV in the searches and then at 540 eV. HSE06, DD-PBE0 and HISS are single points at those structures, at 510 eV. DD-PBE0 has 1/ε∞ = 0.267 of exact exchange, by the film's calculated ε∞, and HISS is a double range-separated hybrid. An even number of electrons was relaxed without spin, and then tested for a lower magnetic state in r²SCAN, but in the hybrids only at saddles with a narrow gap. \"HSE06, relaxed\" is no single point, but has each structure converged again in HSE06. At each charge DFT relaxed starting structures about the site, and for a full shell that stayed there a learned potential proposed more. The lowest form at the site was taken, which needn't be the lowest in the cell. Where hops were searched, it then settled, step by step, into any lower minimum that it reaches with its electrons kept, either over less than 0.2 eV or, if that minimum is no hop away, by a way no higher than its lowest hop. Values are for the settled form unless they say otherwise. A vacancy lies at that O site of the perfect film which is left over when all O are matched to those by the least movement, so it can move while trapped electrons stay on some of the same metals. An ionised one often settles at another site, and its main level then includes that move. Annealing, which wasn't done, would let an ionised one find lower sites and the glass close up further about it, and so raise its levels. A formation energy has the Fermi level at the conduction edge, counts O from ½O₂ and H from ½H₂ at rest, and has Kumagai and Oba's correction for a charge's images. A level (q/q′) is the Fermi level at which those charges tie. Levels are counted from the same method's conduction edge in the perfect cell, with its atoms at rest, so a negative one is in the gap and a positive one in the band. That edge is at Γ, from a 2×2×2 mesh. Electrons that spread over more than a quarter of the atoms are the band's, and give no value. Atoms' shares and charges, lengths and harmonic wavenumbers are r²SCAN's. A free energy adds the ideal gas and three modes for each atom that comes or goes, and no other change in the film's vibrations or edges. To see whether the glass itself had relaxed, each full shell's form was undone, with any missing O put back in the best of up to 25 holes. A form one hop away wasn't, and may include such a gain. It's the end of one of the lowest few hops, and others may end lower. In, Ga and Zn count as bonded to O within 2.65, 2.35 and 2.5 Å, and to H within 2.45, 2.2 and 2.25. A bond to O is broken or made if it passes that by 0.15 Å on both sides. Coordinates are in Å from the O, the vacant site, the H or the middle of two H.", "film's_making": "The film is modelled by 6 cubic, periodic and stoichiometric cells of 168 atoms, with no surface and no hydrogen of their own. A learned potential cooled each from a melt, at 10 K/ps from 1,900 to 700 K, at no pressure. 2 more of this film's cells were dropped for beginning to crystallise. r²SCAN relaxed the cells to zero pressure, though a cube keeps a shear stress of about 1 GPa, and aged them: it put a vacancy (neutral, and +2) or a proton at each O, or a hydride beside each metal atom, relaxed, undid that and relaxed again, and kept any form that was over 0.04 eV lower with no O–O or metal–metal bond. A wider search can still find lower ones. A sputtered or ALD film isn't made so, and its structure may differ.", "known_errors": "At 34 sites r²SCAN's search was repeated with twice the effort and another seed. Of their 60 forms, 49 kept their energy within 0.05 eV. Seven came out lower, by up to 0.4 eV (about 30% of r²SCAN's gap), and four higher, by up to 0.75. Forms in five compositions were relaxed again in cells eight times as large, in r²SCAN at the lower cutoff and with no new search. Some bare vacancies then gave their electrons to the band, and fell by 0.4 to 1.5 eV (30% of r²SCAN's gap or more), so the small cell can hold forms that a film wouldn't. They were all three neutral ones whose filled level lay within 0.3 eV of the conduction edge, three of 13 from there to 0.7, and seven of nine at +1 within 0.6, but none of 13 deeper forms. With electrons kept at the defect, 39 levels moved by 0.05 eV (root mean square; 4% of that gap), and 81 formation energies by 0.06, but 20 others, in which more than five atoms move over 0.5 Å, by 0.18 (15%). At the same structures, 16 r²SCAN levels differed in VASP by 0.04 eV, and 40 formation energies by 0.07 (root mean squares; 3 and 5% of the gap). From each method's conduction edge, 29 levels lay on average 0.57 eV higher in r²SCAN than in the RPA with G₀W₀'s edge, and 0.40 higher in HSE06 (19 and 14% of G₀W₀'s gap). DD-PBE0's and HISS's differed from the RPA's by 2 and 5% of it (root mean squares), though their gaps are 17% wider. Where the ionised vacancy barely stays at its site, how far it settles depends on the search. ", "lab_check": "We found no measured thermodynamic level or formation energy of this defect in an amorphous film, so those and their trends with composition are unchecked. In crystalline ZnO, each method makes the vacancy deep, with no stable +1 charge, as is observed. Its filled level's depth there was 32% (1.0 eV) less than its absorption peak's energy in HSE06, which misses our bar of 0.8 eV, and 9 to 11% less in DD-PBE0 and HISS. With no bar set, 53 neutral vacancies' filled levels in amorphous InGaZnO₄ were compared with the mean optical depths of states in two sorts of transistor, which were put down to vacancies only by comparison with DFT. On average HSE06's were 17 and 31% too shallow, DD-PBE0's 36 and 13% too deep, and HISS's within 15%. HSE06's gap of amorphous InGaZnO₄ is 21% under measured ones, and DD-PBE0's and HISS's are 8 to 9% over.", "cell": {"atoms": "In32 Ga16 Zn24 O96", "side_Å": 12.91, "film's_density_g/cm³": 6.04}, "site": "cell 5, site 96 (In2Ga), an O that was chosen at random, apart from its cell's others", "that_O_in_the_perfect_film": {"its_metals_(and_how_many_O_each_has)": "Ga at 1.85 Å (4 O), In at 2.09 Å (6 O), In at 2.14 Å (6 O)", "Bader_charge_e": -1.31, "electron's_potential_energy_over_the_mean_at_O_eV": 0.22, "atoms_within_3.5_Å_xyz": "O 0.00 0.00 0.00; Ga 1.63 0.04 0.87; In -0.93 1.78 -0.56; In -0.63 -2.02 0.32; Zn -1.00 0.37 2.36; O 1.79 -1.77 1.15; O 0.98 0.79 2.49; O -2.22 1.40 1.10; O 2.44 -0.64 -1.43; O 0.21 -2.49 -1.73; O -2.41 0.65 -1.76; O -0.71 -1.64 2.49; O 0.69 2.24 -1.98; O 0.72 3.06 0.63; O 2.87 1.39 0.45; O -2.72 -1.74 0.32; In 1.74 0.57 -2.96"}, "cell's_gap_eV": {"r²SCAN": 1.12, "HSE06": 2.2, "DD-PBE0": 3.06, "HISS": 3.15, "HSE06, relaxed": 2.27}, "calculated_static_permittivity_in_the_correction": 13.1, "charges": [{"charge": "+2", "starting_structures": "29, of which 2 went to another place or bonding", "film's_change": {"furthest_move": "Ga by 0.61 Å", "move_over_0.5_Å": "1 Ga and 2 O", "bonds_broken": "2 In–O and 1 Ga–O", "bonds_made": "1 In–O and 3 Ga–O"}, "atoms_within_3.5_Å_xyz": "In -0.72 -2.18 0.45; In -0.99 2.05 -0.55; O 1.31 -1.75 0.91; Ga 2.22 -0.15 0.89; O 1.00 0.70 2.17; Zn -0.95 0.33 2.43; O -2.07 1.32 1.07; O 2.43 -0.53 -1.21; O 0.11 -2.42 -1.65; O -2.36 0.72 -1.70; O 0.62 2.20 -1.94; O -0.84 -1.67 2.58; O 0.67 3.11 0.57; O -2.75 -1.73 0.34; O 2.89 1.58 0.51; Zn 2.07 -2.50 -1.03; In 1.77 0.56 -2.91", "formation_energy_eV": {"r²SCAN": 3.2, "HSE06": 3.43, "DD-PBE0": 4.22, "HISS": 4.62, "HSE06, relaxed": 3.48}, "of_which_the_images'_correction_in_r²SCAN_eV": 0.43, "a_lower_form_one_hop_away": {"hop": "the vacancy moves", "barrier_in_r²SCAN_eV": 0.36, "formation_energy_eV": {"r²SCAN": 2.48, "HSE06": 2.57, "DD-PBE0": 3.33, "HISS": 3.53, "HSE06, relaxed": 2.58}}}, {"charge": "+1", "starting_structures": "5, of which 5 gave electrons to the conduction band", "no_form": "r²SCAN found none here, and the hybrids weren't tried."}, {"charge": "0", "starting_structures": "31, of which 6 gave electrons to the conduction band", "trapped_electrons": {"of_the_highest_filled_level": "Ga with 4 O has 18% (and gains 0.57 e), In with 5 O has 17% (and gains 0.54 e)", "closest_of_those_metals": "Ga–In at 2.78 Å, against 3.42 in the perfect film"}, "film's_change": {"furthest_move": "O by 0.48 Å", "bonds_broken": "1 Ga–O"}, "atoms_within_3.5_Å_xyz": "Ga 1.33 0.18 0.54; In -0.80 1.54 -0.60; In -0.67 -2.17 0.40; O 1.42 -1.67 0.87; O 0.89 0.79 2.33; Zn -1.05 0.38 2.42; O -2.20 1.29 1.06; O 2.32 -0.53 -1.43; O 0.12 -2.46 -1.69; O -2.38 0.54 -1.77; O -0.78 -1.63 2.52; O 0.76 2.32 -2.06; O 2.86 1.41 0.42; O -2.72 -1.79 0.33; O 0.84 3.18 0.64; Zn 2.14 -2.44 -1.05", "trapped_electrons'_Kohn–Sham_level_eV": {"r²SCAN": -0.48, "HSE06": -1.03, "DD-PBE0": -1.8, "HISS": -1.54, "HSE06, relaxed": -1.14}, "formation_energy_eV": {"r²SCAN": 3.81, "HSE06": 3.54, "DD-PBE0": 3.59, "HISS": 3.96, "HSE06, relaxed": 3.52}}], "level_(+2/0)_from_the_conduction_edge_eV": {"r²SCAN": 0.3, "HSE06": 0.05, "DD-PBE0": -0.32, "HISS": -0.33, "HSE06, relaxed": 0.02}, "that_level_with_the_lower_forms_one_hop_away_eV": {"r²SCAN": 0.67, "HSE06": 0.49, "DD-PBE0": 0.13, "HISS": 0.21, "HSE06, relaxed": 0.47}, "stable_charge_at_the_conduction_edge,_before_any_hop": {"r²SCAN": "+2", "HSE06": "+2", "DD-PBE0": "0", "HISS": "0", "HSE06, relaxed": "+2"}, "those_methods_agree_on_it": false, "notes": ["In DD-PBE0 and HISS, the other charge is the stable one after that hop."], "note_on_the_runs": "A run of rough relaxations has up to four, with the time of all and the steps of the longest.", "run_times": ["rough r²SCAN relaxations of a search, in our DFT code, 23 runs (167 to 168 atoms): 48 to 384 s each on 8 vCPUs (AMD EPYC).", "relaxations with a learned potential, and not DFT, 2 runs (167 atoms): 5 to 7 s each on one shared H100.", "r²SCAN relaxation and single point, in our DFT code, 4 runs (167 to 168 atoms): 197 to 269 s each on 8 vCPUs (AMD EPYC).", "single points in HSE06, DD-PBE0, HISS, with the search for lower states, in our DFT code, 3 runs (167 to 168 atoms): 39 to 76 s each on one H200.", "HSE06 relaxation and single point, in our DFT code, 3 runs (167 to 168 atoms): 23 to 29 s each on one H200.", "rough r²SCAN relaxations of a search, in our DFT code, 2 runs (167 atoms): 244 to 345 s each on 4 vCPUs (AMD EPYC).", "the molecule O₂ in each method, in our DFT code (2 atoms): 291 s on 8 vCPUs (AMD EPYC).", "r²SCAN force constants by finite differences, in our DFT code (168 atoms): 210 s on 8 vCPUs (AMD EPYC).", "single points in r²SCAN, HSE06, DD-PBE0, HISS, with the search for lower states, in our DFT code (168 atoms): 124 s on one H200.", "single points in HSE06, with the search for lower states, in our DFT code (168 atoms): 43 s on one H200."]}